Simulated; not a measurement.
{"reaction": "GaH2(NMe2) → GaH2 + NMe2", "what": "Loss of NMe2 from (dimethylamido)dihydridogallium as a radical, in the gas", "ligands": {"NMe2": "dimethylamido"}, "about": "Each species is calculated as one uncharged molecule in vacuum, in its lowest form found, whatever its form in a real solid, liquid or vapour. Molecules are chosen to fill series, and some have never been made.", "series": ["Loss of NMe2 from MH2(NMe2) as a radical, in the gas", "Loss of X from GaH2X as a radical, in the gas", "Loss of NMe2 from Ga(NMe2)Z2 as a radical, in the gas", "Loss of NMe2 from Ga(NMe2)ₙH₃₋ₙ as a radical, in the gas"], "method": {"program": "The DFT code, in Gaussian basis sets, with all electrons and scalar relativity (X2C).", "structures": "Shapes, conformers and spins were searched with the learned potential OrbMol-v2. The lowest few of each spin were then relaxed in PBE0-D3(BJ), which also gave the harmonic vibrations. That used x2c-TZVPPall on C and H, and the energies' basis on other atoms.", "energies": "Single points on those structures, each with a search for lower electronic states, in x2c-TZVPPall (quadruple zeta from K on) with added diffuse functions, and with no counterpoise correction. Open shells are unrestricted, and so is a singlet where that lowers it. Each species has the spin that is lowest in ωB97M-V, which is the main method. ωB97M(2) is a double hybrid.", "CCSD(T)": "On restricted Hartree–Fock orbitals, in x2c-TZVPPall, plus MP2's change on going to x2c-QZVPPall with added diffuse functions. Hf to Hg instead have cc-pwCVTZ-PP and cc-pwCVQZ-PP, with core potentials. The valence is correlated, with any shells just under it, and the rest is frozen. It isn't extrapolated to a complete basis.", "thermal_terms": "An ideal gas at 1 bar, of rigid rotors with PBE0-D3(BJ)'s unscaled harmonic vibrations. The entropy of modes under about 100 cm⁻¹ is damped by Grimme's formula. Only one conformer counts, so entropies and free energies of floppy molecules are rough. All the methods share these terms, and the spin–orbit shift.", "charges_and_bond_orders": "Intrinsic charges and spin populations come from the DFT code's own form of intrinsic atomic orbitals, and bond orders are Wiberg–Mayer indices in similar orbitals.", "spin_orbit_coupling": "Only degenerate radicals' first-order lowering is counted, from their PBE0 orbitals, or for a free atom from the DFT code's built-in PBE atom."}, "check_against_measurements": "This reaction counts as unchecked, as the check had too few cases like it. On 36 measured main-group bond enthalpies (nearly all to H, halogens or alkyls, and none of them to Ga or In), ωB97M-V is off by a mean of 10 kJ/mol (3.1%), and passes the marks that were set beforehand.", "check_of_the_search": "Of 139 random reactions that were searched again, with 2.5 times the effort and other random starts, 0 of 263 species and 2 of 32 saddles came out over 4 kJ/mol lower. The largest fall in a barrier was 41 kJ/mol (13%). The reaction enthalpies moved by a mean of 0.1 kJ/mol (0.04%). That leaves out 1 whose repeat hadn't ended.", "products_less_reactants": {"enthalpy_at_298_K_kJ_per_mol": {"ωB97M-V": 334.8, "PBE0-D3(BJ)": 324.2, "r²SCAN-D4": 316.9, "ωB97M(2)": 348.4, "CCSD(T)": 350.5}, "agreement": "The 5 values agree on its sign. They span 34 kJ/mol, or 10% of ωB97M-V's.", "its_parts_kJ_per_mol": {"ωB97M-V electronic energy": 351.5, "spin–orbit shift": 0.0, "PBE0-D3(BJ) zero-point energy": -22.3, "heating to 298 K": 5.6}, "PBE0-D3(BJ)_entropy_at_298_K_J_per_mol_K": 181, "ωB97M-V_Gibbs_energy_at_1_bar_kJ_per_mol": {"298 K": 281, "500 K": 245, "700 K": 211}, "D3(BJ)_dispersion's_part_of_PBE0's_value_kJ_per_mol": 7.2}, "the_broken_bond_in_PBE0-D3(BJ)": {"ligand": "NMe2", "distances_Å": {"Ga–N": 1.81}, "bond_order": 1.08, "relaxed_force_constant_N_per_m": 375, "ligand's_intrinsic_charge_e": -0.27, "ligand's_Bader_charge_e": -0.52, "electronic_energy_to_part_the_unrelaxed_fragments_kJ_per_mol": 344, "their_relaxation_afterwards_kJ_per_mol": {"the rest": -3, "the ligand": -1}}, "ceilings_on_the_rate": {"method": "A rough ceiling, as no path was searched: the equilibrium constant, times the rate at which the two products would rejoin if every collision of hard spheres 5 Å across did so, and at most kT/h. A barrier to rejoining, a change of spin or the need to line up makes the real rate lower, perhaps by powers of ten. It's the forward rate alone, in the high-pressure limit, so a small molecule at a reactor's pressure can be far slower, and a surface far faster. The rates aren't checked against measurements, and an error of 10 kJ/mol changes one 8-fold at 300 °C. The methods share their entropies, whose error can be tenfold too, and isn't in the spread.", "200 °C": {"log10_of_the_rate_per_s": {"ωB97M-V": -17.7, "PBE0-D3(BJ)": -16.6, "r²SCAN-D4": -15.8, "ωB97M(2)": -19.2, "CCSD(T)": -19.5}, "spread_across_methods_in_powers_of_ten": 3.7, "in_ωB97M-V": {"set_by": "the products' parting", "ΔH_kJ_per_mol": 334, "log10_of_the_prefactor_of_exp(−ΔH/RT)_per_s": 19.2}}, "300 °C": {"log10_of_the_rate_per_s": {"ωB97M-V": -11.4, "PBE0-D3(BJ)": -10.4, "r²SCAN-D4": -9.7, "ωB97M(2)": -12.6, "CCSD(T)": -12.8}, "spread_across_methods_in_powers_of_ten": 3.1, "in_ωB97M-V": {"set_by": "the products' parting", "ΔH_kJ_per_mol": 334, "log10_of_the_prefactor_of_exp(−ΔH/RT)_per_s": 19.0}}, "400 °C": {"log10_of_the_rate_per_s": {"ωB97M-V": -6.9, "PBE0-D3(BJ)": -6.1, "r²SCAN-D4": -5.5, "ωB97M(2)": -8.0, "CCSD(T)": -8.1}, "spread_across_methods_in_powers_of_ten": 2.6, "in_ωB97M-V": {"set_by": "the products' parting", "ΔH_kJ_per_mol": 333, "log10_of_the_prefactor_of_exp(−ΔH/RT)_per_s": 18.9}}}, "species": [{"species": "GaH2(NMe2)", "name": "(dimethylamido)dihydridogallium", "formula": "C2H8GaN", "spin": "singlet", "starts_relaxed": {"by the learned potential": 24, "by DFT, until clearly higher": 1}, "in_PBE0-D3(BJ)": {"bonds_to_the_centre": [{"ligand": "H", "count": 2, "distances_Å": {"Ga–H": 1.546}, "bond_order": 0.94, "relaxed_force_constant_N_per_m": 233, "ligand's_intrinsic_charge_e": -0.15}, {"ligand": "NMe2", "count": 1, "distances_Å": {"Ga–N": 1.81}, "bond_order": 1.08, "relaxed_force_constant_N_per_m": 375, "ligand's_intrinsic_charge_e": -0.27}], "angles_degrees": {"H–Ga–H": [128], "H–Ga–N": [116]}, "centre's_charge_e": {"intrinsic": 0.57, "Bader": 1.29}, "dipole_moment_D": 0.69, "highest_filled_level_eV": -6.34, "orbital_gap_eV": 5.43, "zero_point_energy_kJ_per_mol": 251.4, "entropy_at_298_K_J_per_mol_K": 323, "strongest_harmonic_infrared_bands_[cm⁻¹,km/mol]": [[728, 130], [1026, 75], [2010, 287], [2980, 209], [3012, 96]], "atoms_Å": "Ga 0.000 0.000 0.000; H 0.446 -0.295 -1.451; H -1.437 0.140 0.553; C 1.104 0.490 2.603; N 1.331 0.209 1.209; C 2.729 0.117 0.876; H 0.036 0.555 2.815; H 1.566 1.442 2.902; H 1.530 -0.291 3.247; H 2.858 -0.095 -0.186; H 3.259 1.052 1.102; H 3.227 -0.682 1.443"}}, {"species": "GaH2", "name": "gallium dihydride", "formula": "H2Ga", "spin": "doublet", "⟨S²⟩_in_ωB97M-V": 0.752, "starts_relaxed": {"by the learned potential": 8, "by DFT, until clearly higher": 3}, "in_PBE0-D3(BJ)": {"bonds_to_the_centre": [{"ligand": "H", "count": 2, "distances_Å": {"Ga–H": 1.58}, "bond_order": 0.95, "relaxed_force_constant_N_per_m": 196, "ligand's_intrinsic_charge_e": -0.14}], "angles_degrees": {"H–Ga–H": [121]}, "centre's_charge_e": {"intrinsic": 0.29, "Bader": 0.75}, "centre's_intrinsic_spin_population": 0.84, "dipole_moment_D": 0.19, "highest_filled_level_eV": -5.59, "orbital_gap_eV": 3.2, "zero_point_energy_kJ_per_mol": 26.4, "entropy_at_298_K_J_per_mol_K": 225, "strongest_harmonic_infrared_bands_[cm⁻¹,km/mol]": [[737, 116], [1803, 93], [1872, 370]], "atoms_Å": "Ga 0.000 0.000 0.000; H -1.482 -0.367 0.408; H 0.833 -0.936 -0.963"}}, {"species": "NMe2", "name": "dimethylaminyl radical", "formula": "C2H6N", "smiles": "C[N]C", "spin": "doublet", "⟨S²⟩_in_ωB97M-V": 0.754}], "run_times": ["search over shapes, conformers and spins, with the learned potential OrbMol-v2, 3 runs (3 to 12 atoms): 11 to 53 s each on 4 vCPUs (AMD EPYC).", "PBE0-D3(BJ) relaxations and vibrations, in the DFT code, 3 runs (3 to 12 atoms): 16 to 121 s each on 4 vCPUs (AMD EPYC).", "single points in four functionals, with PBE0's charges and bond orders, in the DFT code, 3 runs (3 to 12 atoms): 19 to 88 s each on 4 vCPUs (AMD EPYC).", "CCSD(T) in a triple-zeta basis, and MP2 in a quadruple-zeta one, in the DFT code (12 atoms): 33 s on 16 vCPUs (AMD EPYC).", "CCSD(T) in a triple-zeta basis, and MP2 in a quadruple-zeta one, in the DFT code (3 atoms): 11 s on 4 vCPUs (AMD EPYC).", "CCSD(T) in a triple-zeta basis, and MP2 in a quadruple-zeta one, in the DFT code (9 atoms): 28 s on 8 vCPUs (AMD EPYC).", "PBE0-D3(BJ) single points of the two unrelaxed fragments, in the DFT code (3 atoms): 7 s on 4 vCPUs (AMD EPYC)."]}